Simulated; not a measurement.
{"formula": "HfZr3O8", "space_group": "I-42m", "property": "point defect", "of": {"defect": "Hf on Zr's site", "site": ["Zr", "4d", 0, 0.5, 0.25]}, "method": {"name": "r²SCAN supercell at one k-point, searched from several starting structures in PBEsol, relaxed in VASP, given its energies by single points in our DFT code, corrected for its size, and set against HSE06's band edges, with VASP's changes of energy in a larger supercell of 144 atoms", "program": "VASP 6.6.1 for the supercells' structures, with our DFT code for their energies, our DFT code for the band edges and the permittivity, and pydefect 0.10.1 for the correction", "known_error": "This sort of defect wasn't checked systematically, but donors' levels deeper than 0.1 eV were 0.4 eV from measured ones on average, and anion vacancies' 0.6 eV; formation energies were 0.5 eV off for Schottky and Frenkel pairs, nearly all in halides, and a like calculation of neutral oxygen vacancies was 0.8 eV off; those tests had no larger supercell. All those tests but the oxygen vacancies' had VASP's energies for the supercells, and not our DFT code's. The cells weren't relaxed again in our DFT code, which would usually change the energies only slightly. A capture's relaxation and emission peak are more sensitive to that."}, "notes": ["Where Hf has a partly filled d or f shell, its levels are less sure, since r²SCAN misplaces such a shell.", "The remaining notes are on the crystal's structure and ground state.", "The gap in r²SCAN is typically 20 to 30% too narrow, by our tests."], "caution": "Some of these results are doubtful; see the notes after them.", "structure": {"cell": {"a": 5.084, "c": 10.444}, "sites": [["Hf", "2a", 0, 0, 0], ["Zr", "2b", 0, 0, 0.5], ["Zr", "4d", 0, 0.5, 0.25], ["O", "8i", 0.2487, 0.2487, 0.098], ["O", "8i", 0.2501, 0.2501, 0.8487]], "relaxed_in": "r²SCAN", "starting_structure": "an ordered model of a disordered alloy, made by putting other elements into a structure from the Materials Project or the Crystallography Open Database and relaxing it with the learned potential PET-OMat"}, "values": {"host_band_gap_eV": 5.83, "stable_charges": [2, 0], "transition_levels": [{"charges": "+2/0", "above_valence_band_eV": 1.25, "below_conduction_band_eV": 4.57}], "formation_energy_with_fermi_level_at_valence_band_top_eV": {"+2": -2.44, "+1": -0.7, "0": 0.06}, "formation_energy_with_fermi_level_in_mid_gap_eV": 0.06, "growth_for_these_energies": {"favours_the_defect": "most", "chemical_potentials_from_elements_at_0_K_eV": {"Hf": -9.21, "Zr": -9.03}, "in_equilibrium_with": ["the phases into which the crystal would decompose, in its place", "solid HfO₂ from the Materials Project"]}, "capture_of_a_carrier": {"charge_before": 2, "captures": "electron", "zero_phonon_line_eV": 4.08, "relaxation_energy_eV": null, "mean_phonon_energy_meV": null, "huang_rhys_factor": null, "classical_barrier_to_nonradiative_capture_eV": null, "emission_peak_if_radiative_eV": null, "emission_width_at_300_K_eV": null}}, "ground_state": {"method": "r²SCAN", "program": "our DFT code", "energy_above_hull_meV_per_atom": 32, "magnetic_order": "none"}, "notes_on_the_results": {"notes": ["Charges from +2 to −2 were calculated, in a supercell of 60 atoms whose images lie 9.6 Å apart. There, at one mean-value k-point, away from Γ, VASP relaxed 38 defect structures with PBEsol, and then, with r²SCAN, the best at each charge that the defect held. A relaxation stops, often at its first step in the second functional, once it is predicted to gain under 4 meV more in the first or 8 meV in the second, and that gain is counted. One that runs out of steps may have up to 50 meV left. The size correction (after Kumagai and Oba) uses a static permittivity of 18 to 86 by axis. Each of two sites of Zr had its own search through the charges. The numbers here are for the site Zr2, on which the defect costs least in r²SCAN, to within 0.1 eV, in mid-gap.", "Aligned by the mean electrostatic potential, HSE06's valence-band top lies 0.71 eV below r²SCAN's, and its conduction-band bottom 0.41 eV above r²SCAN's, whose gap is 4.71 eV with the supercell's settings. These values leave out spin–orbit coupling, which hardly changes the ground state's gap. Unless it is said below, a deep level stays put while those edges move, so its depth changes by that edge's shift.", "The formation energies and levels are from single points in our DFT code with r²SCAN, at the same k-point, on the structures that VASP relaxed: the perfect cell's and the defect's at charges of +2, +1 and 0, and also as the trapped hole distorts it. The elements' energies are our DFT code's too, as the chemical potentials are. The structures, the spins, the orbitals that decide which states count, the changes in the larger supercell and the relaxation that follows a capture are VASP's. So are r²SCAN's own gap and band edges above, and the energy by which the perfect crystal traps a carrier, which therefore compares only roughly with the energies here. Any other structure's energy is VASP's, plus the two codes' difference at the nearest of those charges.", "With r²SCAN, VASP also relaxed the states that are stable or nearly so in a larger supercell, of 144 atoms whose images lie 12.0 Å apart, and corrected them likewise. That changed their energies by +0.05 eV at +2, −0.09 eV at +1 and 0.00 eV at 0. The results include those changes, while the structures, the relaxation that follows a capture and any other state's energy are the first cell's. Counting from the valence-band top, the first cell alone gave (+2/0) at 1.28 eV.", "The level (+2/0) takes more than one electron at once (negative U), and there the charge +1 lies 0.49 eV higher.", "At a charge of 0, it has 8 O at 2.05 to 2.40 Å, where Zr had 8 O at 2.07 to 2.40 Å. At a charge of +2, it has 7 O at 2.00 to 2.27 Å, where Zr had 8 O at 2.07 to 2.40 Å, and lies 0.3 Å off the site, and one O atom has moved 1.2 Å off its site.", "These energies put the crystal 32 meV per atom above its competing phases of other formulas, so it is taken as level with them, which narrows the chemical potentials' range or fixes them.", "At a charge of +2 the defect can capture an electron from the conduction-band bottom, which frees 4.08 eV. The energy that the atoms then give to phonons is uncertain, since before they move the captured carrier may lie partly in a band, so it isn't given, and nor is what follows from it. Any error in HSE06's gap passes into these energies. This capture is at the level (+2/+1), 1.75 eV above the valence-band top and 4.08 eV below the conduction-band bottom. That isn't among the levels above, since the state at a charge of +1 misses being stable by 0.49 eV where it comes nearest. In that state, with one unpaired electron and 81% of the atoms' spin on two O, it has 7 O at 2.01 to 2.36 Å, where Zr had 8 O at 2.07 to 2.40 Å. The electron is taken from its band's edge, though by this method it first traps itself in this crystal, by 0.31 eV, which would lower the zero-phonon line by as much.", "The levels on the other site are only for information, and are from r²SCAN's energies in the first supercell, counted from HSE06's valence-band top. On Zr1 it costs 0.01 eV more in mid-gap, and has (+2/0) at 1.32 eV.", "O₂ is taken as no richer than at 1000 K and 1 bar, and all else is at 0 K. With the Fermi level less than 1.22 eV above the valence-band top its energy is below zero, so it would form until it had pushed the Fermi level back.", "By this method, but for the move of the valence-band top to HSE06's, the last hole at a charge of +2 is bound hardly more deeply, if at all, than one that traps itself in the perfect crystal, which gains 0.64 eV with its self-interaction avoided. So it may belong or pass to the host, and that charge may not be stable. An electron that might trap itself beside it wasn't sought. This Hf has no valence electron left to give once the defect's charge is 0, so at +2 the further holes are on the host's atoms, some of which may have formed a new bond. Only the nearest neighbours are listed, so longer bonds may be left out. An element's sites are numbered in the order in which the structure lists them. HSE06 often makes so wide a gap too narrow, by a few tenths of an eV or, in the widest, by over 2 eV, so levels may lie further from one edge or both than is given, and one just inside the true gap may be missed. The edges' error also passes into the formation energies of charged states, and of those with a shallow or localised carrier."]}, "run_times": {"this_property": ["Our DFT code, HSE06 single point with band energies (12 atoms, 75 k-points, bands at 7 k-points): 78 s on 16 vCPUs (AMD EPYC).", "Our DFT code, r²SCAN single point with band energies, 2 runs (12 atoms, 147 k-points): 10 s (bands at 4 k-points) and 12 s (bands at 15 k-points) on 4 vCPUs.", "Our DFT code, r²SCAN DFPT Γ-point phonons, permittivity and Born charges with their ground state (12 atoms, 75 k-points, 75-point k-mesh for the density and further k-points of its own for the field's response): 21 s on 16 vCPUs (AMD EPYC).", "pydefect, finite-size charge corrections, 54 runs: 1 to 7 s each on 4 vCPUs, summing to 2.2 min.", "Our DFT code, r²SCAN single point, 5 runs (60 atoms, 1 k-point): from 17 s to 33 s (spin-polarised, charged cell) on 4 vCPUs (Intel Xeon), summing to 1.8 min.", "Its runs, timed or not, include those on the perfect crystal, and any on an element, but not those behind its hull of competing phases."]}}